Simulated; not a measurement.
{"formula": "MgSnO3", "space_group": "R3c", "property": "point defect", "of": {"defect": "Nd on Mg's site"}, "method": {"name": "r²SCAN supercell at one k-point, searched from several starting structures in PBEsol, corrected for its size, and set against HSE06's band edges, with the 4f electrons of Nd held in the core, as many as Nd³⁺ has", "program": "VASP 6.6.1, with our DFT code for the band edges and the permittivity, and pydefect 0.10.1 for the correction", "known_error": "This sort of defect wasn't checked systematically, but donors' levels deeper than 0.1 eV were 0.4 eV from measured ones on average, and anion vacancies' 0.6 eV; any level at which the 4f shell of Nd gains or loses an electron is missing, and so is any charge that needs one; formation energies were 0.5 eV off for Schottky and Frenkel pairs, nearly all in halides, and a like calculation of neutral oxygen vacancies was 0.8 eV off."}, "notes": ["Charges from +1 to −1 were calculated, in a supercell of 80 atoms whose images lie 10.5 Å apart. There, at one mean-value k-point, away from Γ, VASP relaxed eight defect structures with PBEsol, and then, with r²SCAN, the best at each charge that the defect held. A relaxation stops, often at its first step in the second functional, once it is predicted to gain under 4 meV more in the first or 8 meV in the second, and that gain is counted. One that runs out of steps may have up to 50 meV left. The size correction (after Kumagai and Oba) uses a static permittivity of 9.7 to 12.4 by axis.", "The remaining notes are on the crystal's structure and ground state.", "The gap in r²SCAN is typically 20 to 30% too narrow, by our tests."], "caution": "Some of these results are doubtful; see the notes after them.", "structure": {"cell": {"a": 5.238, "c": 14.04}, "sites": [["Mg", "6a", 0, 0, 0], ["Sn", "6a", 0, 0, 0.2091], ["O", "18b", 0.0355, 0.3635, 0.2741]], "relaxed_in": "r²SCAN", "starting_structure": "a calculated one from the Alexandria database"}, "values": {"host_band_gap_eV": 4.14, "stable_charges": [1, 0], "transition_levels": [{"charges": "+1/0", "above_valence_band_eV": 4.1, "below_conduction_band_eV": 0.04, "kind": "shallow donor"}], "formation_energy_with_fermi_level_at_valence_band_top_eV": {"+1": -1.42, "0": 2.68}, "formation_energy_with_fermi_level_in_mid_gap_eV": 0.65, "growth_for_these_energies": {"favours_the_defect": "most", "chemical_potentials_from_elements_at_0_K_eV": {"Nd": -5.51, "Mg": -3.18}, "in_equilibrium_with": ["the phases into which the crystal would decompose, in its place", "elemental Sn", "solid Mg₂SnO₄ from Alexandria", "solid Nd₂Sn₂O₇ from the Materials Project"]}}, "ground_state": {"method": "r²SCAN", "program": "our DFT code", "energy_above_hull_meV_per_atom": 6, "magnetic_order": "none"}, "notes_on_the_results": {"notes": ["Aligned by the mean electrostatic potential, HSE06's valence-band top lies 0.81 eV below r²SCAN's, and its conduction-band bottom 0.13 eV above r²SCAN's, whose gap is 3.20 eV with the supercell's settings. These values leave out spin–orbit coupling, which hardly changes the ground state's gap. Unless it is said below, a deep level stays put while those edges move, so its depth changes by that edge's shift.", "The level (+1/0) is shallow: no deeper state of its electron was found by a search that began in PBEsol, and a hydrogen-like model with a calculated band mass of 0.33 free-electron masses binds it by roughly 0.04 eV.", "At a charge of +1, it has 6 O at 2.21 to 2.52 Å, where Mg had 6 O at 2.04 to 2.18 Å, and lies 0.4 Å off the site.", "These energies put the crystal 6 meV per atom above its competing phases of other formulas, which is within the functional's error, so it is taken as level with them, which narrows the chemical potentials' range or fixes them.", "The 4f electrons of Nd are held in the core, so any band edge, level or trapping that they would bring is left out. At a charge of −1 the extra electrons spread widely from each of the search's usual starting structures that settled in PBEsol, whose conduction band lies too low. So four distorted starting structures were relaxed again at a k-point where that band lies 0.63 eV higher. None gave a settled structure with those electrons localised in the gap. A DX centre isn't ruled out.", "O₂ is taken as no richer than at 1000 K and 1 bar, and all else is at 0 K. With the Fermi level less than 1.42 eV above the valence-band top its energy is below zero, so it would form until it had pushed the Fermi level back.", "Only the nearest neighbours are listed, so longer bonds may be left out. HSE06 often makes so wide a gap too narrow, by a few tenths of an eV or, in the widest, by over 2 eV, so levels may lie further from one edge or both than is given, and one just inside the true gap may be missed. The edges' error also passes into the formation energies of charged states, and of those with a shallow or localised carrier."]}, "run_times": {"this_property": ["Our DFT code, r²SCAN single point (10 atoms, 108 k-points): 7 s on 4 vCPUs (AMD EPYC).", "Our DFT code, HSE06 single point with band energies (10 atoms, 4×4×4 k-mesh, bands at 2 k-points): 19 s on 16 vCPUs (AMD EPYC).", "Our DFT code, r²SCAN single point with band energies (10 atoms, 196 k-points, bands at 4 k-points): 9 s on 4 vCPUs (AMD EPYC).", "Our DFT code, r²SCAN DFPT Γ-point phonons, permittivity and Born charges with their ground state (10 atoms, 108 k-points, further k-points of its own for the field's response): 22 s on 16 vCPUs (AMD EPYC).", "pydefect, finite-size charge corrections, 9 runs: 2 to 4 s each on 4 vCPUs (Intel Xeon), summing to 20 s.", "Its runs, timed or not, include those on the perfect crystal, and any on an element, but not those behind its hull of competing phases."]}}